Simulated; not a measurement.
{"formula": "LuYO2(O2)", "space_group": "Cm", "property": "point defect", "of": {"defect": "Lu vacancy"}, "method": {"name": "r²SCAN supercell at one k-point, searched from several starting structures in PBEsol, corrected for its size, and set against HSE06's band edges", "program": "VASP 6.6.1, with our DFT code for the band edges and the permittivity, and pydefect 0.10.1 for the correction", "known_error": "This sort of defect wasn't checked systematically, but donors' levels deeper than 0.1 eV were 0.4 eV from measured ones on average, and anion vacancies' 0.6 eV, and localised holes were up to 0.8 eV too deep; formation energies were 0.5 eV off for Schottky and Frenkel pairs, nearly all in halides, and a like calculation of neutral oxygen vacancies was 0.8 eV off."}, "notes": ["Charges from +3 to −3 were calculated, in a supercell of 66 atoms whose images lie 9.5 Å apart. There, at one mean-value k-point, away from Γ, VASP relaxed 25 defect structures with PBEsol, and then, with r²SCAN, the best at each charge that the defect held. A relaxation stops, often at its first step in the second functional, once it is predicted to gain under 4 meV more in the first or 8 meV in the second, and that gain is counted. One that runs out of steps may have up to 50 meV left. The size correction (after Kumagai and Oba) uses a static permittivity of 10.4 to 11.6 by axis.", "The remaining notes are on the crystal's structure and ground state.", "The gap in r²SCAN is typically 20 to 30% too narrow, by our tests."], "caution": "Some of these results are doubtful; see the notes after them.", "structure": {"cell": {"a": 6.77, "b": 3.65, "c": 6.103, "beta": 96.04}, "sites": [["Lu", "2a", 0, 0, 0], ["Y", "2a", 0.3635, 0, 0.457], ["O", "2a", 0.0346, 0, 0.3693], ["O", "2a", 0.327, 0, 0.0773], ["O", "2a", 0.5872, 0, 0.7842], ["O", "2a", 0.7745, 0, 0.6817]], "relaxed_in": "r²SCAN", "starting_structure": "a calculated one from the Alexandria database"}, "values": {"host_band_gap_eV": 5.85, "stable_charges": [-1, -2, -3], "further_charges_may_be_stable": true, "transition_levels": [{"charges": "-1/-2", "above_valence_band_eV": null, "below_conduction_band_eV": null}, {"charges": "-2/-3", "above_valence_band_eV": 2.4, "below_conduction_band_eV": 3.46, "kind": "hole localised at the defect"}], "formation_energy_with_fermi_level_at_valence_band_top_eV": {"-1": null, "-2": 6.61, "-3": 9.01}, "formation_energy_with_fermi_level_in_mid_gap_eV": 0.23, "growth_for_these_energies": {"chemical_potentials_from_elements_at_0_K_eV": {"Lu": -9.65}, "in_equilibrium_with": ["the phases into which the crystal would decompose, in its place", "solid Lu₂O₃ from the Materials Project"]}, "unpaired_electrons": {"-2": 1, "-3": 0}, "capture_of_a_carrier": {"charge_before": -2, "captures": "electron", "zero_phonon_line_eV": 3.46, "relaxation_energy_eV": 1.27, "mean_phonon_energy_meV": 90, "huang_rhys_factor": 14.2, "classical_barrier_to_nonradiative_capture_eV": 0.93, "emission_peak_if_radiative_eV": 2.18, "emission_width_at_300_K_eV": 0.82}}, "ground_state": {"method": "r²SCAN", "program": "our DFT code", "energy_above_hull_meV_per_atom": 17, "magnetic_order": "none"}, "notes_on_the_results": {"notes": ["Aligned by the mean electrostatic potential, HSE06's valence-band top lies 0.90 eV below r²SCAN's, and its conduction-band bottom 0.61 eV above r²SCAN's, whose gap is 4.35 eV with the supercell's settings. Unless it is said below, a deep level stays put while those edges move, so its depth changes by that edge's shift.", "The level (−1/−2) isn't given: a further hole may well be held like the one before it, but this method can't show how deeply. At the level (−2/−3) the hole is localised on a bonded pair of O that were 1.47 Å apart. Its energy is taken from the orbital that it empties, in the distorted cell with that orbital filled, since r²SCAN would spread it out, and moves with the valence-band top from r²SCAN to HSE06. It isn't known whether the defect can turn positive.", "At a charge of −3, its 7 nearest O (at first 2.21 to 2.36 Å away) move by 0.1 to 0.3 Å outwards. At a charge of −2 the defect has the localised hole. It is shared by two O that were already bonded, and hold 50% and 32% of its orbital. Their bond shortens from 1.47 to 1.35 Å. The first O's 2 bonds to Lu, of 2.26 to 3.00 Å, lengthen by between 0.11 and 0.14 Å, and its bond to Y, of 2.30 Å, lengthens by 0.10 Å.", "By these energies the crystal can't form from O₂ at 1000 K and 1 bar (−1.10 eV for O), so, of the growths that its competing phases allow, the one that needs the least of that gas is taken, whether or not it is the best. These energies put the crystal 14 meV per atom above its competing phases of other formulas, which is within the functional's error, so it is taken as level with them, which narrows the chemical potentials' range or fixes them.", "At a charge of −2 the defect can capture an electron from the conduction-band bottom, which frees 3.46 eV. The atoms then move, by 3.0 amu^½ Å in mass-weighted distance, and give 1.27 eV to phonons, so the emission peaks at 2.18 eV. Of that relaxation, 0.40 eV is the correction for the cell's size, mostly for the ions' polarisation beyond it. The motion and its forces are only those within the cell. By the forces that set off that motion, the phonons' mean energy is 90 meV, and so the Huang–Rhys factor is 14. That makes the band 0.80 eV wide at half its height in the cold, and 0.82 eV at 300 K. The two states' parabolas cross 0.93 eV up, which is the classical barrier to capture without light. Any error in HSE06's gap passes into these energies. Stiff modes rule the phonons' mean energy, so the Huang–Rhys factor is a lower bound. The electron is taken from its band's edge, though by this method it first traps itself in this crystal, by 2.76 eV, which would lower the zero-phonon line by as much. In our tests in GaN, this method's emission peaks were 0.15 to 0.9 eV too low.", "These further numbers aren't settled. States at a charge of +1, 0 and −1 aren't counted, since this method can't put a further, loosely held hole on the same footing as the trapped first one. If they are counted, then by r²SCAN's own states, at +2, +1, 0, −1, −2 and −3, without the trapped one, (+1/0) lies 0.77 eV above the valence-band top, (0/−1) lies 0.94 eV above the valence-band top and (−1/−2) lies 1.67 eV above the valence-band top.", "Two or more of the vacancy's holes can bond the anions around it in many ways, and the search began from few of those. In our tests on cations' vacancies a wider one lowered some states by over 1 eV, and changed the stable charges of 25 of 38, mostly by adding a positive one low in the gap. So at the charges that hold that many holes the energy may be too high, and a stable charge or a level may be missing or wrong. By this method a hole also traps itself in the perfect crystal, by 0.72 eV, so no more than the rest of its depth binds it to the defect. Whether a charge more positive than −1 is stable isn't known, since that turns on an energy that this method can't give.", "These numbers aren't settled, and are only for information. With the Fermi level at the valence-band top, the formation energy came out at 6.14 eV or less at a charge of 0 and 6.36 eV or less at −1. A bound isn't a run's energy, but that of the next charge with a weakly bound carrier added.", "With the Fermi level less than 2.85 eV below the conduction-band bottom its energy is below zero, so it would form until it had pushed the Fermi level back.", "The size correction reaches 2.2 eV, so the energy at a charge of −3 is less sure. HSE06 often makes so wide a gap too narrow, by a few tenths of an eV or, in the widest, by over 2 eV, so levels may lie further from one edge or both than is given, and one just inside the true gap may be missed. The edges' error also passes into the formation energies of charged states, and of those with a shallow or localised carrier."]}, "run_times": {"this_property": ["Our DFT code, r²SCAN single point (6 atoms, 128 k-points): 10 s on 4 vCPUs (Intel Xeon Platinum 8488C).", "Our DFT code, HSE06 single point with band energies (6 atoms, 75 k-points, bands at 8 k-points): 32 s on 16 vCPUs (AMD EPYC).", "Our DFT code, r²SCAN single point with band energies (6 atoms, 256 k-points, bands at 4 k-points): 7 s on 4 vCPUs (Intel Xeon 6975P-C).", "Our DFT code, r²SCAN DFPT Γ-point phonons, permittivity and Born charges with their ground state (6 atoms, 128 k-points, further k-points of its own for the field's response): 22 s on 4 vCPUs (Intel Xeon 6975P-C).", "pydefect, finite-size charge corrections, 37 runs: 2 to 4 s each on 4 vCPUs, summing to 1.7 min.", "Its runs, timed or not, include those on the perfect crystal, and any on an element, but not those behind its hull of competing phases."]}}